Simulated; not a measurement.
{"formula": "SrCaPdZn", "space_group": "R3m", "property": "relaxed structure and formation energy", "method": {"name": "r²SCAN+rVV10", "program": "dft", "known_error": "On layered crystals in our tests, it missed measured formation enthalpies by 0.08 eV per atom and volumes by 1.9% on average. Its competing phases and elements may have used any of our builds. Put on one zero, their energies agreed within 0.13 meV per atom in nine of ten, but about one magnetic run in fifty ended in another state."}, "notes": ["A learned potential took the relaxation's first steps, and DFT finished it. No distortion of lower symmetry was looked for, except any that an order of spins or orbitals brings, so the crystal may be unstable against one.", "The hull is built from a list of measured and predicted phases of these elements, in the same method. Most of those were relaxed by a learned potential and then loosely by DFT, which in a few left the potential's cell as it was.", "In our tests the cohesive energies of 22 transition metals missed by 0.4 eV per atom on average, and a compound carries its elements' errors in proportion.", "The states at the Fermi level are averaged over about 0.1 eV.", "Our list of phases has no other structure of this formula, so none was compared."], "structure": {"cell": {"a": 4.348, "c": 22.317}, "sites": [["Sr", "3a", 0, 0, 0], ["Ca", "3a", 0, 0, 0.1748], ["Pd", "3a", 0, 0, 0.4265], ["Zn", "3a", 0, 0, 0.7606]], "relaxed_in": "r²SCAN+rVV10", "before_relaxation": {"source": "a calculated one from the Alexandria database", "space_group": "R3m", "cell": {"a": 4.413, "c": 22.268}, "sites": [["Sr", "3a", 0, 0, 0], ["Ca", "3a", 0, 0, 0.1756], ["Pd", "3a", 0, 0, 0.4273], ["Zn", "3a", 0, 0, 0.7613]]}}, "values": {"formation_energy_eV_per_atom": -0.442, "energy_above_hull_meV_per_atom": 32, "cohesive_energy_eV_per_atom": 3.01, "band_gap_eV": 0.0, "states_at_fermi_level_per_eV_per_atom": 0.53, "unenhanced_sommerfeld_coefficient_mJ_per_K2_per_mol_of_atoms": 1.25, "density_g_per_cm3": 4.08, "volume_Å3_per_atom": 30.45, "magnetic_order": "none", "dimensions_of_bonding": 2, "is_polar": true, "nearest_neighbours_Å": {"Pd–Zn": 2.51, "Ca–Zn": 3.09, "Sr–Pd": 3.26}, "neighbours": {"Sr": "3 Pd at 3.26 Å and 3 Zn at 3.27 Å", "Ca": "3 Zn at 3.09 Å and 3 Pd at 3.10 Å", "Pd": "3 Zn at 2.51 Å, 3 Ca at 3.10 Å and 3 Sr at 3.26 Å", "Zn": "3 Pd at 2.51 Å, 3 Ca at 3.09 Å and 3 Sr at 3.27 Å"}, "shortest_distances_of_other_pairs_Å": {"Sr–Ca": 3.9}, "lowest_mixture_of_other_formulas": [{"formula": "Ca2Pd2Zn", "space_group": "Immm", "share_of_atoms": 0.469, "formation_energy_eV_per_atom": -0.677, "structure_is_by_analogy": true}, {"formula": "Sr6Pd", "space_group": "Pnma", "share_of_atoms": 0.219, "formation_energy_eV_per_atom": -0.204, "structure_is_from": "Alexandria"}, {"formula": "CaZn2", "space_group": "Imma", "share_of_atoms": 0.188, "formation_energy_eV_per_atom": -0.307, "structure_is_from": "the Materials Project"}, {"formula": "Sr2PdZn", "space_group": "Amm2", "share_of_atoms": 0.125, "formation_energy_eV_per_atom": -0.437, "structure_is_from": "our own calculations"}], "energy_above_that_mixture_meV_per_atom": 32}, "notes_on_the_results": {"notes": ["The strongest bonds, judged by their lengths, form layers, and the shortest contact between those is Sr–Ca at 4.34 Å.", "The formation energy is relative to fcc Sr (ferromagnetic in r²SCAN+rVV10, unlike the real metal; the moments lower that metal by about 8 meV per Sr atom), fcc Ca, fcc Pd (ferromagnetic in r²SCAN+rVV10, unlike the real metal; the moments lower that metal by about 10 meV per Pd atom) and hcp Zn.", "No lower state came from starting with parallel spins."]}, "run_times": {"relaxation_and_ground_state": ["The learned potential PET-MAD, first guess at the structure, which DFT may not use (4 atoms): 11 s on 4 vCPUs (Intel Xeon).", "r²SCAN+rVV10 single point, 4 runs (4 atoms): from 8 s (256 k-points, light settings) to 19 s (81 k-points, spin-polarised) on 4 vCPUs (AMD EPYC), summing to 53 s.", "r²SCAN+rVV10 relaxation (4 atoms, 338 k-points, 6 steps): 25 s on 4 vCPUs (AMD EPYC).", "r²SCAN+rVV10 relaxation (4 atoms, 2,025 k-points, 5 steps): 21 s on 16 vCPUs (AMD EPYC).", "r²SCAN+rVV10 single point with band energies (4 atoms, 392 k-points, bands at 180 k-points): 24 s on 4 vCPUs (AMD EPYC).", "Together these used 13 vCPU-minutes."]}}